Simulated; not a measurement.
{"formula": "MgZn7O8", "space_group": "P3m1", "property": "point defect", "of": {"defect": "Al on Zn's site", "site": ["Zn", "3d", 0.8332, 0.1668, 0.5005]}, "method": {"name": "HSE06 supercell at one k-point, with the atoms held where r²SCAN left them after a search in PBEsol, and corrected for its size", "program": "VASP 6.6.1, with our DFT code for the band gap and the permittivities, and pydefect 0.10.1 for the correction", "known_error": "Twenty donors' levels were 0.13 eV from measured ones on average, but the eight deeper than 0.1 eV were 0.3 off and the worst 1.2."}, "notes": ["Only the nearest neighbours are listed, so longer bonds may be left out.", "The remaining notes are on the crystal's structure and ground state.", "The gap of an oxide of Zn, Cd, In or tetravalent Sn in r²SCAN is often half the real one."], "caution": "Some of these results are doubtful; see the notes after them.", "structure": {"cell": {"a": 6.478, "c": 5.199}, "sites": [["Mg", "1a", 0, 0, 0], ["Zn", "1b", "1/3", "2/3", 0.4987], ["Zn", "3d", 0.5007, 0.4993, 0.998], ["Zn", "3d", 0.8332, 0.1668, 0.5005], ["O", "1a", 0, 0, 0.3792], ["O", "1b", "1/3", "2/3", 0.8799], ["O", "3d", 0.5001, 0.4999, 0.3796], ["O", "3d", 0.8342, 0.1658, 0.8809]], "relaxed_in": "r²SCAN", "starting_structure": "a calculated one from the Materials Project"}, "values": {"host_band_gap_eV": 2.82, "stable_charges": [1, 0], "transition_levels": [{"charges": "+1/0", "above_valence_band_eV": 2.77, "below_conduction_band_eV": 0.04, "kind": "shallow donor"}]}, "ground_state": {"method": "r²SCAN", "program": "our DFT code", "energy_above_hull_meV_per_atom": 12, "magnetic_order": "none"}, "notes_on_the_results": {"notes": ["Charges from +1 to −1 were calculated, in a supercell of 96 atoms whose images lie 10.4 Å apart. There, at one mean-value k-point, away from Γ, VASP relaxed ten defect structures with PBEsol, and then, with r²SCAN, the best at each charge that the defect held. A relaxation stops, often at its first step in the second functional, once it is predicted to gain under 4 meV more in the first or 8 meV in the second, and that gain is counted. One that runs out of steps may have up to 50 meV left. The size correction (after Kumagai and Oba) uses a static permittivity of 8.2 to 9.1 by axis. Of three sites it is on the one that is lowest at a charge of +1, by 0.00 and 0.01 eV in PBEsol. Its other charges were started only there, and on another site its levels may differ.", "VASP then ran HSE06 on two of the defect's structures and on the perfect cell, with the atoms held. Those are the states that were stable in r²SCAN or might become so, and the hybrid hasn't tested any other charge. The valence-band top is the perfect cell's highest level, moved by r²SCAN's step from its k-point to the true top, and the gap of 2.8 eV is HSE06's by our DFT code.", "As the Fermi level rises through the gap, the defect's charge goes from +1 to 0. (+1/0) is shallow: no deeper state of its electron was found, and a hydrogen-like model with a calculated band mass of 0.23 free-electron masses binds it by roughly 0.044 eV. No negative state was found to be stable in the gap.", "Counting from the valence-band top, the study from r²SCAN's energies, in the same gap, has (+1/0) shallow, about 0.044 eV from the conduction-band bottom by a hydrogen-like model.", "At a charge of +1, it has 4 O at 1.79 Å, where Zn had 4 O at 1.97 Å.", "In HSE06 some of the charge is in a band at a charge of 0, so that state is left out.", "At a charge of −1 the extra electrons spread widely from each of the search's usual starting structures that settled in PBEsol, whose conduction band lies too low. So four distorted starting structures were relaxed again at a k-point where that band lies 1.13 eV higher. None gave a settled structure with those electrons localised in the gap. A DX centre isn't ruled out.", "These further numbers aren't settled. A state at a charge of 0 isn't counted, since some of the charge is in a band. If it is counted, then by HSE06's own states, at +1 and 0, (+1/0) lies 0.32 eV inside the conduction band. The energy of so spread an electron depends on the cell. At its one k-point, the perfect crystal's lowest empty level lies 0.69 eV above the conduction-band bottom, and the electron gains up to 0.12 eV by exchange with itself.", "A shallow level's depth isn't the hybrid's own, since the model takes its mass and permittivity from the study in r²SCAN. HSE06 often makes so wide a gap too narrow, by a few tenths of an eV or, in the widest, by over 2 eV, so levels may lie further from one edge or both than is given, and one just inside the true gap may be missed."]}, "run_times": {"this_property": ["Our DFT code, r²SCAN single point (16 atoms, 60 k-points): 10 s on 4 vCPUs (Intel Xeon 6975P-C).", "Our DFT code, HSE06 single point (16 atoms, 60 k-points): 25 s on 16 vCPUs (AMD EPYC).", "Our DFT code, r²SCAN single point with band energies (16 atoms, 150 k-points, bands at 4 k-points): 10 s on 4 vCPUs (AMD EPYC).", "Our DFT code, r²SCAN DFPT Γ-point phonons, permittivity and Born charges with their ground state (16 atoms, 150 k-points, further k-points of its own for the field's response): 1.8 min on 16 vCPUs (Intel Xeon).", "pydefect, finite-size charge corrections, 10 runs: 2 to 4 s each on 4 vCPUs (AMD EPYC), summing to 25 s.", "Its runs, timed or not, include those on the perfect crystal, and the semilocal search for the defect's structures."]}}